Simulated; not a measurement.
{"formula": "Li2Pd3B", "space_group": "P4_332", "property": "sound speeds, the Debye temperature, and rough estimates of the thermal conductivity", "method": {"name": "Christoffel's equation for sound, starting from the crystal as relaxed in BEEF-vdW", "program": "VASP 6.6.1", "run_in": "BEEF-vdW", "by_quantity": ["Debye temperature, longitudinal speed of sound, transverse speed of sound: BEEF-vdW, from the elastic constants"], "in_general": "The elastic constants, from strained cells in the ground state's own method, give the speeds and the Debye temperature. Cahill's model gives the conductivity of a glass, and Slack's formula a rough one for the crystal, with no scattering calculated and the anharmonicity guessed from Poisson's ratio. In our test on 51 measured crystals, with r²SCAN's elastic constants, Slack's was typically off by a factor of 2.6, either way. The ground state's own program gives the stresses. Our own scripts fit the elastic constants to them, and apply the published formulas."}, "caution": "Some of these results are doubtful; see the notes after them.", "structure": {"cell": {"a": 6.867}, "sites": [["Li", "8c", 0.4453, 0.4453, 0.4453], ["Pd", "12d", 0.125, 0.6954, 0.5546], ["B", "4a", 0.125, 0.125, 0.125]], "relaxed_in": "BEEF-vdW", "starting_structure": "a measured one from the Crystallography Open Database"}, "values": {"longitudinal_sound_speed_of_a_polycrystal_in_km/s": 4.56, "shear_sound_speed_of_a_polycrystal_in_km/s": 1.99, "Debye_mean_of_the_sound_speeds_in_km/s": 2.2, "highest_sound_speed_in_any_direction_in_km/s": 4.91, "lowest_sound_speed_in_any_direction_in_km/s": 1.38, "acoustic_impedance_of_a_polycrystal_in_MRayl": 32.2, "Debye_temperature_from_the_elastic_constants_in_K": 275, "least_lattice_thermal_conductivity_at_300_K_by_Cahill's_model_in_W/(m_K)": 0.77, "lattice_thermal_conductivity_at_300_K_by_Slack's_formula_in_W/(m_K)": null}, "notes_on_the_results": {"notes": ["Sound, from the elastic constants by VASP's BEEF-vdW: in a polycrystal 4.56 km/s lengthwise and 1.99 in shear, from a bulk modulus of 110 GPa, a shear modulus of 27.8 GPa and a density of 7.06 g/cm³. Its acoustic impedance is 32.2 MRayl.", "The three waves' speeds in km/s are 4.25, 2.53 and 2.53 along a. Over all directions they range from 1.38 to 4.91.", "Debye temperature: 275 K, from a mean speed of 2.20 km/s, which is over the single crystal's directions and weights the slowest waves most.", "Cahill's model gives 0.77 W/(m K) at 300 K for the conductivity that its lattice would have as a glass, which is roughly the least that it could have.", "In BEEF-vdW it is a metal, whose electrons carry and scatter heat, so Slack's estimate is left out.", "A strain moves atoms by up to 0.09 Å, so a constant may depend on the strain's size."]}, "run_times": {"this_calculation": ["The learned potential PET-OMat, finite-difference Hessian to precondition DFT's relaxation, 3 runs (24 atoms): 8 to 11 s each on 4 vCPUs, summing to 29 s.", "VASP, BEEF-vdW relaxation in a fixed cell for the elastic constants, 3 runs (24 atoms, 9×9×9 k-mesh): from 7.5 min (2 steps) to 87 min (10 steps) on 32 vCPUs, summing to 2.8 h.", "VASP, BEEF-vdW single point for the elastic constants (24 atoms, 9×9×9 k-mesh): 3.2 min on 32 vCPUs (Intel Xeon).", "Together these used 90 vCPU-hours."]}}